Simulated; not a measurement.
{"formula": "HgP2", "space_group": "Pna2_1", "property": "Seebeck coefficient against doping and temperature", "of": {"carriers": "electrons"}, "method": {"name": "Boltzmann equation at a constant relaxation time, on r²SCAN's bands with spin–orbit coupling", "program": "The DFT code and BoltzTraP2 26.3.1", "known_error": "In our only tests with gaps over 1 eV in r²SCAN, on three oxides and TiCoSb, whose gaps reach 2.2 eV, it fell short of all 14 measured coefficients, typically by a third. Our checks add no k-points between the lines that a note describes, so a value can occasionally be off by several times what they show, above all where many bands cross near an edge, as in a supercell."}, "notes": ["Each mass is that of one parabolic band with as many electrons and the same conductivity or Seebeck coefficient.", "The values without an axis are for grains of all orientations side by side.", "While one sign of carrier conducts, the coefficient depends on how the relaxation time changes with energy, and not on its length. The second set of values has scattering in proportion to the density of states, which in doped crystals missed measurements by more, nearly always falling short, and sometimes had the wrong sign.", "Doping only moves the Fermi level in the static crystal's bands, which is crude at 10²¹ per cm³. Phonon drag and polarons are left out, and whether the crystal can be so doped or so heated isn't calculated.", "The remaining notes are on the crystal's structure and ground state.", "The gap in r²SCAN is typically 20 to 30% too narrow, by our tests."], "caution": "Some of these results are doubtful; see the notes after them.", "structure": {"cell": {"a": 9.863, "b": 5.447, "c": 5.154}, "sites": [["Hg", "4a", 0.1582, 0.1092, 0], ["P", "4a", 0.0082, 0.7289, 0.1547], ["P", "4a", 0.1195, 0.437, 0.3492]], "relaxed_in": "r²SCAN", "starting_structure": "a calculated one from the Open Quantum Materials Database"}, "values": {"net_doping_per_cm3": [1e+18, 1e+19, 1e+20, 1e+21], "seebeck_coefficient_microvolt_per_K": {"300 K": [-548, -354, -182, -60], "600 K": [-665, -467, -275, -115], "900 K": [-724, -528, -332, -155]}, "seebeck_coefficient_with_scattering_by_density_of_states_microvolt_per_K": {"300 K": [-414, -225, -89, -31], "600 K": [-562, -366, -186, -63], "900 K": [-638, -442, -251, -95]}, "seebeck_coefficient_by_axis_microvolt_per_K": {"a": {"300 K": [-552, -359, -190, -59], "600 K": [-672, -474, -282, -119], "900 K": [-730, -534, -338, -159]}, "b": {"300 K": [-545, -351, -177, -57], "600 K": [-659, -461, -270, -112], "900 K": [-720, -523, -328, -152]}, "c": {"300 K": [-548, -354, -180, -64], "600 K": [-665, -467, -275, -114], "900 K": [-724, -528, -332, -154]}}, "conductivity_over_relaxation_time_1e18_per_ohm_m_s": {"300 K": [0.049, 0.48, 4.2, 30], "600 K": [0.036, 0.36, 3.5, 28], "900 K": [0.031, 0.3, 3.0, 26]}, "conductivity_over_relaxation_time_by_axis_1e18_per_ohm_m_s": {"a": {"300 K": [0.038, 0.37, 3.3, 26], "600 K": [0.03, 0.3, 2.9, 24], "900 K": [0.026, 0.26, 2.5, 23]}, "b": {"300 K": [0.055, 0.54, 4.7, 31], "600 K": [0.039, 0.39, 3.7, 29], "900 K": [0.032, 0.32, 3.1, 27]}, "c": {"300 K": [0.053, 0.52, 4.6, 33], "600 K": [0.04, 0.4, 3.8, 31], "900 K": [0.033, 0.33, 3.3, 29]}}, "undoped_seebeck_coefficient_microvolt_per_K": {"900 K": 52}, "undoped_seebeck_coefficient_with_scattering_by_density_of_states_microvolt_per_K": {"900 K": 91}, "undoped_seebeck_coefficient_by_axis_microvolt_per_K": {"a": {"900 K": 180}, "b": {"900 K": -77}, "c": {"900 K": 49}}, "undoped_conductivity_over_relaxation_time_1e18_per_ohm_m_s": {"900 K": 0.0018}, "undoped_conductivity_over_relaxation_time_by_axis_1e18_per_ohm_m_s": {"a": {"900 K": 0.0018}, "b": {"900 K": 0.0017}, "c": {"900 K": 0.002}}, "undoped_carriers_of_each_sign_per_cm3": {"900 K": 2.8e+16}, "fermi_level_above_the_conduction_band_bottom_eV": {"300 K": [-0.09, -0.03, 0.04, 0.18], "600 K": [-0.26, -0.14, -0.01, 0.16], "900 K": [-0.45, -0.27, -0.09, 0.13]}, "conductivity_mass_in_electron_masses": {"300 K": [0.58, 0.59, 0.67, 0.95], "600 K": [0.78, 0.78, 0.81, 1.0], "900 K": [0.93, 0.93, 0.95, 1.1]}, "seebeck_mass_in_electron_masses": {"300 K": [1.5, 1.6, 1.8, 2.0], "600 K": [1.9, 1.9, 1.9, 2.1], "900 K": [2.0, 2.0, 2.0, 2.1]}, "highest_power_factor_over_relaxation_time_1e10_W_per_m_K2_s": {"300 K": 15, "600 K": 38, "900 K": 62}, "doping_at_that_power_factor_per_cm3": {"300 K": 2e+20, "600 K": 6e+20, "900 K": 1e+21}, "seebeck_coefficient_at_that_power_factor_microvolt_per_K": {"300 K": -136, "600 K": -144, "900 K": -155}, "gap_of_these_bands_eV": 1.46}, "ground_state": {"method": "r²SCAN", "program": "dft", "energy_above_hull_meV_per_atom": null, "magnetic_order": "none"}, "notes_on_the_results": {"notes": ["The bands have a gap of 1.46 eV, against a gap of 1.45 eV without spin–orbit coupling.", "Within 0.3 eV of their bottom, the conduction bands have minima at a point near k = (0.5, 0.5, 0.47) (2 valleys), at a point near k = (0.5, 0.12, 0.08) (4 valleys, with one spin, 0.02 eV higher), at a point near k = (0.5, 0.11, 0.1) (4 valleys, with one spin, 0.06 eV higher), at a point near k = (0.44, 0.13, 0) (2 valleys, 0.17 eV higher) and further off at other points. Here k is in the reciprocal axes of the conventional cell. Valleys with a barrier of under 15 meV between them count as one. Where the coupling parts the spins, a valley that is named for a point may lie beside it. Where two bands cross, the interpolation can make the crossing look like a valley.", "The sums count the calculated bands' states within 1.2 eV of the band edges, with BoltzTraP2's limit on the Fermi function's argument (fd._FD_XMAX) set to 60. For the second set, our script finds the mean squared velocity at each energy in bins of 0.005 meV, on up to eight randomly shifted k-meshes.", "BoltzTraP2 interpolated the bands from 1,100 k-points that symmetry leaves distinct, and misses further points near the edges by about 2 meV. The crystal's lattice planes lie up to 9.9 Å apart, so each k-point near a band edge was put on a line of 12 across the zone, at right angles to those planes. As a check, the sums were repeated with lines of half as many, and with a Fourier series that is smoother from one line to the next, each time with other random shifts. That changes the given tables of Seebeck coefficients and conductivities by 5% or less, with a coefficient's size taken as at least 86 μV/K and at most 500.", "The undoped values hang on the gap, and the coefficient above all on the assumption that electrons and holes have the same relaxation time. At 900 K they hold only for a perfect crystal, since a real one's defects can outnumber so few carriers. At 300 and 600 K so few carriers cross the gap that they aren't given.", "The highest power factor is sought among the dopings of 10¹⁷ to 10²¹ per cm³ that give the coefficient the carriers' own sign, and leave the Fermi level within 0.5 eV of the gap. At 900 K it is still rising at one of those limits."]}, "run_times": {"this_property": ["r²SCAN+SOC single point with band energies, 7 runs (12 atoms, 36 k-points): from 25 s (bands at 36 k-points) to 4.3 min (bands at 209 k-points) on 16 vCPUs, summing to 13 min.", "BoltzTraP2, band interpolation and Boltzmann transport, 3 runs (12 atoms, 22 bands): from 40 s (1,100 irreducible k-points) to 45 s (873 irreducible k-points) on 4 vCPUs (AMD EPYC), summing to 2.1 min.", "BoltzTraP2, band interpolation and search for valleys (12 atoms, 22 bands, 480 irreducible k-points): 14 s on 4 vCPUs (AMD EPYC).", "Together these used 3.6 vCPU-hours."]}}